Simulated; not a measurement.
{"formula": "Li2ScAsSe4", "space_group": "P2/m", "property": "electric field gradients and quadrupole couplings", "method": {"name": "r²SCAN", "program": "dft", "known_error": "In our tests on 74 crystals, 83 quadrupole couplings of various elements lay typically 10% from the measured ones, and within 25% four times in five, though small ones can be far off."}, "notes": ["The gradients are for atoms at rest. Vzz is the tensor's principal value of largest size. A coupling is the size of eQVzz/h, for the isotope's tabulated quadrupole moment Q (Stone, IAEA, INDC(NDS)-0833, 2021). A site's number counts its element's sites in the structure's order.", "The remaining notes are on the crystal's structure and ground state.", "The gap in r²SCAN is typically 20 to 30% too narrow, by our tests."], "values": {"sites": {"Li1": {"Vzz_1e21_V_per_m2": -0.007, "asymmetry": 0.43, "isotope": "7Li", "quadrupole_coupling_size_MHz": 0.0072, "highest_NQR_line_MHz": 0.0037}, "Li2": {"Vzz_1e21_V_per_m2": 0.0}, "Sc": {"Vzz_1e21_V_per_m2": -0.32, "asymmetry": 0.72, "isotope": "45Sc", "quadrupole_coupling_size_MHz": 1.72, "highest_NQR_line_MHz": 0.349}, "As": {"Vzz_1e21_V_per_m2": 1.39, "asymmetry": 0.62, "Vzz_axis": "at 48° to its shortest bond (to Se)", "isotope": "75As", "quadrupole_coupling_size_MHz": 10.4, "highest_NQR_line_MHz": 5.53}, "Se1": {"Vzz_1e21_V_per_m2": 17.2, "asymmetry": 0.03}, "Se2": {"Vzz_1e21_V_per_m2": -17.6, "asymmetry": 0.08}}}, "structure": {"cell": {"a": 6.713, "b": 3.853, "c": 6.766, "beta": 109.2}, "sites": [["Li", "1a", 0, 0, 0], ["Li", "1e", 0.5, 0.5, 0], ["Sc", "1f", 0, 0.5, 0.5], ["As", "1g", 0.5, 0, 0.5], ["Se", "2m", 0.2489, 0, 0.7392], ["Se", "2n", 0.2539, 0.5, 0.2601]], "relaxed_in": "r²SCAN", "starting_structure": "a calculated one from the Alexandria database"}, "ground_state": {"method": "r²SCAN", "program": "dft", "energy_above_hull_meV_per_atom": 40, "magnetic_order": "none"}, "notes_on_the_results": {"notes": ["By Löwdin's projections, As's p orbital along the axis of Vzz holds 0.85 electrons, and the two across it 0.87 each on average. These counts move charge from anions to cations, so they compare only between sites with like neighbours, and to about 0.03 electron. In our tests an imbalance of under 0.2 electron followed the gradient poorly.", "At Li2, Vzz is under 0.005 in size, and is counted as zero."]}, "run_times": {"this_property": ["r²SCAN single point with electric field gradients (8 atoms, 240 k-points): 13 s on 4 vCPUs (Intel Xeon).", "r²SCAN single point (8 atoms, 240 k-points): 21 s on 4 vCPUs (Intel Xeon).", "Together these used 2.3 vCPU-minutes."]}}